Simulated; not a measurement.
{"formula": "HfMnRuPt", "space_group": "F-43m", "property": "magnetic ground state among collinear orders", "method": {"name": "r²SCAN", "program": "dft", "known_error": "On metals of V to Ni other than oxides and halides in our tests, it told rightly whether a magnet has a net moment or is an antiferromagnet in 82 of 96, made strong magnets' net moments 14% too large on average, and gave moments to 13 of 22 that have no magnetic order. Its competing phases and elements may have used any of our builds. Put on one zero, their energies agreed within 0.13 meV per atom in nine of ten, but about one magnetic run in fifty ended in another state."}, "notes": ["The moments are spins alone, and a site's is that within a sphere whose radius is about 0.4 of its atom's shortest bond.", "The values with spin–orbit coupling rest on a further run, with no atom moved and the spins started along c. All the others leave it out.", "The polarisation is averaged over about 0.1 eV.", "Moments that are too large can reverse the polarisation's sign, as they do in iron.", "In our tests r²SCAN made most magnetic metals' net moments too large, a few by over half. A weak moment can be several times too large, and even a large one may not be real."], "caution": "Some of these results are doubtful; see the notes after them.", "structure": {"cell": {"a": 6.347}, "sites": [["Hf", "4a", 0, 0, 0], ["Mn", "4b", 0.5, 0.5, 0.5], ["Ru", "4c", 0.25, 0.25, 0.25], ["Pt", "4d", 0.75, 0.75, 0.75]], "relaxed_in": "r²SCAN", "starting_structure": "a calculated one from the Alexandria database"}, "values": {"magnetic_order": "ferromagnetic", "kind_of_order_is_decided_in_this_method": true, "net_moment_μB_per_formula_unit": 4.92, "magnetisation_T": 0.9, "site_moments_μB": {"Mn": 4.09, "Ru": 0.55, "Pt": 0.24}, "spin_polarisation_at_fermi_level_percent": 5, "with_spin_orbit": {"sizes_of_spin_moments_μB": {"Mn": 4.09, "Ru": 0.57, "Pt": 0.24}, "net_spin_moment_μB_per_formula_unit": 4.92}, "without_it_on_the_same_k_points": {"sizes_of_spin_moments_μB": {"Mn": 4.09, "Ru": 0.55, "Pt": 0.24}, "net_spin_moment_μB_per_formula_unit": 4.92}, "list_of_orders": [{"order": "parallel spins", "energy_meV_per_magnetic_atom": 0}, {"order": "spins opposed in 1/4 of the Mn–Mn pairs at 4.49 Å and half at 6.35 Å", "energy_meV_per_magnetic_atom": 34}, {"order": "spins opposed in 2/3 of the Mn–Mn pairs at 4.49 Å and 1/3 at 6.35 Å", "energy_meV_per_magnetic_atom": 41}, {"order": "spins opposed in 2/3 of the Mn–Mn pairs at 4.49 Å and none at 6.35 Å", "energy_meV_per_magnetic_atom": 42}]}, "ground_state": {"method": "r²SCAN", "program": "dft", "energy_above_hull_meV_per_atom": 83}, "notes_on_the_results": {"notes": ["By their coarse meshes of k-points, the list's energies can be several meV off.", "This is the lowest state found from six collinear starts. The list's distances and energies, per Mn, are from rougher runs with fewer k-points, on the structure relaxed from parallel spins. With the two compared states relaxed and with the full k-points, the best other state of short period (spins opposed in 2/3 of the pairs at 4.49 Å and none at 6.35 Å) lies 40 meV per Mn higher. An order that turns over less often, as with two layers up and two down, or unevenly, as with one spin in four, lies closer to parallel spins, at +34 meV per Mn in the rougher runs, but isn't counted as the best other state. The list leaves out further states, from +47 up."]}}